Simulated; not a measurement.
{"formula": "CaMg2Bi2", "space_group": "P-3m1", "property": "lattice thermal conductivity", "of": {"temperature_K": 600}, "method": {"name": "the phonons' Boltzmann equation with three-phonon, four-phonon and isotope scattering, and wave-like tunnelling between branches, on forces from r²SCAN+rVV10", "program": "The DFT code, phono3py 4.13 and FourPhonon 1.3, with our own scripts for the force constants", "known_error": "In our tests near 300 K, some in PBEsol, crystals that were too anharmonic for this method or had imaginary modes came out at 0.3 to 4 times the measured value."}, "notes": ["Wavevectors q are in the reciprocal axes of the conventional cell.", "The vibrations are calculated without spin–orbit coupling, which can shift them with such heavy atoms.", "The remaining notes are on the crystal's structure and ground state.", "The ground state's two gaps alone don't show whether spin–orbit coupling has inverted the bands.", "Without spin–orbit coupling, the gap in r²SCAN+rVV10 of a compound of Pb, Bi or Po can be far wider than the real one, as it is in PbTe and Bi₂Te₃.", "With spin–orbit coupling a gap in r²SCAN+rVV10 is usually too narrow, unless the bands are inverted, so it needn't be nearer the real one than the gap without."], "caution": "Some of these results are doubtful; see the notes after them.", "values": {"conductivity_W_per_m_K": null}, "structure": {"cell": {"a": 4.735, "c": 7.652}, "sites": [["Ca", "1a", 0, 0, 0], ["Mg", "2d", "1/3", "2/3", 0.3715], ["Bi", "2d", "1/3", "2/3", 0.7591]], "relaxed_in": "r²SCAN+rVV10", "starting_structure": "a measured one from the Crystallography Open Database"}, "measured": ["The measured thermal conductivity of the lattice is 2.91 W/(m K), at room temperature, by subtracting the electrons' calculated part (quoted on the web site rsc.org).", "Defects scatter too, so a real sample's value tends to lie below a perfect crystal's."], "ground_state": {"method": "r²SCAN+rVV10", "program": "dft", "energy_above_hull_meV_per_atom": 0, "magnetic_order": "none"}, "notes_on_the_results": {"notes": ["The conductivity isn't settled, since in displacements as large as thermal motion's at 600 K the cubic forces are 30.3% of the harmonic ones, and we trust force constants of the lattice at rest only up to 30%. Its phonons' widths are on average 3.6% of their frequencies. The fitted force constants give no imaginary phonon.", "The solution itself came to 2.28 W/(m K), as a mean over directions. That and the figures below may be far off, and count as no values. In our tests, crystals that were too anharmonic mostly came out at 0.4 to 0.9 times their measured conductivities, but CuI at 4 times. The force constants were fitted to the forces in 114 randomly displaced supercells, with Born charges found by perturbation theory with r²SCAN.", "By direction, the solution came to 2.26 W/(m K) in the plane of a and b, and 2.32 along c.", "The heat capacity is 1.38 MJ/(m³ K). In displacements as large as classical thermal motion's, the cubic forces are 30% of the harmonic ones. The strongest bonds set that figure, which says little of a loosely held atom. Over all the modes, most of which carry little heat, the phonons' widths are on average 3.6% of their frequencies, and would be 2.0% without four-phonon scattering. Four-phonon collisions make 20% of the scattering of those that carry the heat.", "Half of the heat is carried by phonons below 38 cm⁻¹, and nine tenths below 68, in a spectrum that reaches 275 and whose widest gap runs from 91 to 127. Half is carried by free paths of over 28 nm, in modes that hold 1.8% of the heat capacity. Half is carried by phonons that are faster than 1.7 km/s, and half by those that live longer than 17 ps. These medians follow whichever modes still carry the heat, so more scattering can raise them.", "By frequency, 14% of the heat is carried below 20 cm⁻¹, and from there, in steps of 10 cm⁻¹, the shares are 17, 22, 21, 11, 6, 3 and 2%, with 4% above 90. By branch, counted from the lowest at each wavevector, the first 6 carry 31, 25, 28, 6, 5 and 2%, and the other 9 together 4%.", "These are the 8 modes with the largest shares of the heat on this mesh of 2,601 wavevectors, each with its number of equivalent wavevectors, its frequency, speed and lifetime, and their joint share: branch 3 at q = (0, 0, 1/9), ×2, 17 cm⁻¹, 3.4 km/s, 160 ps, 3.5%; branch 3 at q = (0, 1/17, 1/9), ×6, 23 cm⁻¹, 3.3 km/s, 38 ps, 1.9%; branch 3 at q = (1/17, 1/17, 0), ×6, 29 cm⁻¹, 3.3 km/s, 38 ps, 1.7%; branch 3 at q = (1/17, 0, 0), ×6, 17 cm⁻¹, 3.6 km/s, 24 ps, 1.6%; branch 2 at q = (1/17, 0, 1/9), ×6, 14 cm⁻¹, 2.0 km/s, 80 ps, 1.6%; branch 3 at q = (1/17, 1/17, 1/9), ×12, 34 cm⁻¹, 3.3 km/s, 19 ps, 1.6%; branch 1 at q = (1/17, 0, 1/9), ×6, 14 cm⁻¹, 1.9 km/s, 82 ps, 1.4%; branch 3 at q = (1/17, 0, 1/9), ×6, 25 cm⁻¹, 3.5 km/s, 23 ps, 1.4%. The modes nearest Γ also stand for the longer waves that the mesh misses, so their shares, and those of the lowest frequencies, depend on the mesh. The four-phonon rates are sampled at random, so the lifetime and share of a mode that is scattered mostly that way can be far off.", "It would be 27% higher without four-phonon scattering, the same with one isotope of each element, and 1% lower by relaxation times, which treat every collision as resisting the flow. Tunnelling between modes gives 3% of it, or 0.08 W/(m K), which is left out of the shares of the heat above. Our own correction for the longest sound waves, which phono3py's mesh samples poorly, gives 7% of the conductivity. In grains of 100 nm, whose walls scatter every phonon, it is 1.65 W/(m K), or 72% as much. Of the heat in those grains, tunnelling aside, half is carried below 43 cm⁻¹ and nine tenths below 76, and the lowest three branches carry 79%. With the bulk crystal's tunnelling, the conductivity within such a grain is 1.70 W/(m K) along a, 1.70 along b and 1.55 along c. Tunnelling isn't calculated again for the mean values without four-phonon scattering, with one isotope of each element and in grains, but is held at 0.08 W/(m K).", "By the fitted force constants, the lowest optical mode at Γ is 60 cm⁻¹, moving the atoms mostly perpendicular to c, with 94% of its kinetic energy on Bi; and the lowest mode of the waves that double the cell, at L, is 39 cm⁻¹, moving the atoms mostly perpendicular to c, with 86% of its kinetic energy on Bi. Under 40 cm⁻¹ the fit can be off by tens of cm⁻¹, and can hide a weak instability.", "A separate calculation of its harmonic spectrum, by frozen waves, found no imaginary mode at its own wavevectors."]}, "run_times": {"this_property": ["Drawing of randomly displaced supercells: 1 s on 4 vCPUs (AMD EPYC).", "r²SCAN+rVV10 single point, 102 runs: from 9 s (20 atoms, 2×2×2 k-mesh) to 1.7 min (30 atoms, 18 k-points) on 4 vCPUs, summing to 37 min.", "r²SCAN+rVV10 single point, 16 runs: from 6 s (30 atoms, 8 k-points) to 22 s (20 atoms, 16 k-points) on 16 vCPUs, summing to 3.3 min.", "r²SCAN DFPT permittivity and Born charges with their ground state (5 atoms, 196 k-points, further k-points of its own for the field's response): 2.6 min on 16 vCPUs (Intel Xeon).", "phono3py and FourPhonon, phonon Boltzmann transport with three-phonon scattering and randomly sampled four-phonon processes, after a fit of force constants to given forces (5 atoms, 2,601 three-phonon q-points): 2.4 min on 16 vCPUs (AMD EPYC).", "Together these used 4.7 vCPU-hours."]}}